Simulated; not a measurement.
{"formula": "LaZrFe10", "space_group": "Pmmm", "property": "relaxed structure and formation energy", "method": {"name": "r²SCAN", "program": "dft", "known_error": "On magnetic metals in our tests, it missed measured formation enthalpies by 0.08 eV per atom and volumes by 2% on average. Its competing phases and elements may have used any of our builds. Put on one zero, their energies agreed within 0.13 meV per atom in nine of ten, but about one magnetic run in fifty ended in another state."}, "notes": ["A learned potential took the relaxation's first steps, and DFT finished it. No distortion of lower symmetry was looked for, except any that an order of spins or orbitals brings, so the crystal may be unstable against one.", "The hull is built from a list of measured and predicted phases of these elements, in the same method. Most of those were relaxed by a learned potential and then loosely by DFT, which in a few left the potential's cell as it was.", "In our tests the cohesive energies of 22 transition metals missed by 0.4 eV per atom on average, and a compound carries its elements' errors in proportion.", "The states at the Fermi level are averaged over about 0.1 eV.", "A label such as Fe1 counts that element's sites, in the structure's order.", "Our list of phases has no other structure of this formula, so none was compared.", "r²SCAN puts the magnetic metals Cr, Fe and Co too low in energy beside many of their compounds, so one that has been made can seem unstable, most of all where that element is among its competing phases. In our tests, the formation energies of CoSb, Co₂P, Zr₂Co, HfCo₂, FeGe, FeSi and Cr₃Si lay about 0.1 to 0.2 eV per atom above measured ones, but those of Pt's alloys with Cr or Fe (CrPt₃, FePt, FePt₃ and Fe₃Pt) lay about as far below.", "r²SCAN can give a metal moments that are too large, or that the real one lacks, and can choose the wrong order."], "values": {"formation_energy_eV_per_atom": 0.065, "energy_above_hull_meV_per_atom": 121, "cohesive_energy_eV_per_atom": 4.62, "band_gap_eV": 0.0, "states_at_fermi_level_per_eV_per_atom": 0.69, "unenhanced_sommerfeld_coefficient_mJ_per_K2_per_mol_of_atoms": 1.63, "density_g_per_cm3": 7.38, "volume_Å3_per_atom": 14.78, "magnetic_order": "ferrimagnetic", "kind_of_order_is_decided_in_this_method": true, "net_moment_μB_per_formula_unit": 23.63, "dimensions_of_bonding": 3, "is_polar": false, "nearest_neighbours_Å": {"Fe–Fe": 2.45, "Zr–Fe": 2.86, "La–Fe": 2.95}, "neighbours": {"La": "18 Fe at 2.95 to 3.32 Å and 2 La at 4.00 Å", "Zr": "18 Fe at 2.86 to 3.21 Å", "Fe1": "8 Fe (4 at 2.45 and 4 at 2.46 Å) and 4 Zr at 3.21 Å [icosahedron]", "Fe2": "8 Fe (4 at 2.54 and 4 at 2.63 Å) and 4 La at 3.21 Å [distorted icosahedron]", "Fe3": "9 Fe (6 at 2.45 to 2.47 and 3 at 2.81 to 2.90 Å), 2 Zr at 2.87 Å and 1 La at 3.01 Å", "Fe4": "9 Fe (6 at 2.47 to 2.54 and 3 at 2.90 to 3.12 Å), 1 Zr at 2.86 Å and 2 La at 2.95 Å", "Fe5": "8 Fe at 2.45 to 2.63 Å, 2 Zr at 3.15 Å and 2 La at 3.32 Å [icosahedron]"}, "lowest_mixture_of_other_formulas": [{"formula": "ZrFe5", "space_group": "F-43m", "share_of_atoms": 0.5, "formation_energy_eV_per_atom": -0.113, "structure_is_by_analogy": true}, {"formula": "Fe", "share_of_atoms": 0.417}, {"formula": "La", "share_of_atoms": 0.083}], "energy_above_that_mixture_meV_per_atom": 121}, "structure": {"cell": {"a": 4.003, "b": 5.013, "c": 8.838}, "sites": [["La", "1a", 0, 0, 0], ["Zr", "1g", 0, 0.5, 0.5], ["Fe", "1d", 0.5, 0, 0.5], ["Fe", "1f", 0.5, 0.5, 0], ["Fe", "2q", 0, 0, 0.3408], ["Fe", "2r", 0, 0.5, 0.1764], ["Fe", "4v", 0.5, 0.2553, 0.2628]], "relaxed_in": "r²SCAN", "before_relaxation": {"source": "a guess, made by putting other elements into a known structure and scaling its cell", "space_group": "Pmmm", "cell": {"a": 4.041, "b": 4.95, "c": 8.616}, "sites": [["La", "1a", 0, 0, 0], ["Zr", "1g", 0, 0.5, 0.5], ["Fe", "1d", 0.5, 0, 0.5], ["Fe", "1f", 0.5, 0.5, 0], ["Fe", "2q", 0, 0, 0.3426], ["Fe", "2r", 0, 0.5, 0.1803], ["Fe", "4v", 0.5, 0.2563, 0.2615]]}}, "notes_on_the_results": {"notes": ["The formation energy is relative to double hcp La, ω-Zr (lower in r²SCAN than its usual form) and ferromagnetic bcc Fe."]}, "run_times": {"relaxation_and_ground_state": ["The learned potential PET-OMat, first guess at the structure, which DFT may not use (12 atoms): 12 s on 4 vCPUs (AMD EPYC).", "r²SCAN single point (12 atoms, 60 k-points, spin-polarised): 52 s on 4 vCPUs (Intel Xeon).", "r²SCAN single point (12 atoms, 252 k-points, spin-polarised, light settings): 55 s on 16 vCPUs (Intel Xeon).", "r²SCAN relaxation, 4 runs (spin-polarised): from 13 s (12 atoms, 252 k-points, 6 steps) to 3.1 min (24 atoms, 120 k-points, 6 steps) on 16 vCPUs, summing to 5.4 min.", "r²SCAN single point (12 atoms, 252 k-points, light settings): 20 s on 4 vCPUs (Intel Xeon).", "r²SCAN single point, 40 runs (spin-polarised): from 8 s (12 atoms, 252 k-points, light settings) to 3.8 min (24 atoms, 144 k-points, light settings) on 16 vCPUs, summing to 30 min.", "r²SCAN single point with band energies (12 atoms, 480 k-points, bands at 240 k-points, spin-polarised): 56 s on 16 vCPUs (Intel Xeon).", "Together these used 10 vCPU-hours."]}}